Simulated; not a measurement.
{"step": "CH4* → CH3* + H*", "covered_by": "CH3*, 7 in the cell, or 6.9 a nm²", "face": "Ru(0001)", "about": "Part of a network of reactions for the thermal atomic layer deposition of Ru on itself. The slab was cut from the crystal at rev-vdW-DF2's lattice (a = 2.711, c = 4.276 Å), and is 6.4 Å thick, with its lowest 50% of atoms held. In rev-vdW-DF2's tests of this slab with Cl, CO and an adatom, a finer k-mesh than the energies' moved an energy of adsorption by up to 0.01 eV (0.5%), a wider cell (where the site was the same) by 0.01 eV (0.6%), and more held layers by 0.07 eV (3.3%), where the percentages are of those energies' mean size.", "method": "Plane-wave PAW DFT in our DFT code. rev-vdW-DF2 made the structures and vibrations, from starts that learned potentials proposed, and r²SCAN+rVV10, optB88-vdW and RPBE are single points on those structures. optB88-vdW is close kin to rev-vdW-DF2, so their agreement shows little. RPBE has no dispersion, so it binds large fragments too weakly, to the slab and to each other. A star marks what is adsorbed. Energies are electronic, with no zero-point energy unless they say so. PET-MAD ran with D3 dispersion. The slab is Ru64, with its lowest 32 atoms held, in a cell of 1.02 nm² by 22.5 Å, with a dipole correction. Its k-mesh is 2×2 shifted for structures and 3×3 shifted for energies, which are extrapolated from a Gaussian smearing of 0.2 eV. Each energy had a search for lower electronic states. rev-vdW-DF2's also tested for a magnet, and the other methods have spin only where it found one. In a bond or a structure the slab's atoms are marked (s) and the layer's (l), and z is from the slab's highest atom under the layer alone. Atoms count as bonded within 1.22 times the sum of their covalent radii plus 0.1 Å, and hollows of different stacking aren't told apart. Wavenumbers are with the slab held still, so by the reduced mass the stretch of a bond to one of its atoms is too low, by up to about half where that atom is much the lighter. The layer is held still too, so the stretch of a heavy atom's bond to one of its light atoms can be several times too low. The layer's copies are spectators, and whatever the equation names is added to them. Every structure has that same count, which stay whole on the slab but are arranged anew, and its energy is taken against the layer alone, as its own search arranged it, which needn't be the lowest way. What is added can squeeze the spectators into the rest of a small cell, which can cost more than on a wide face at this coverage. Only a metal atom that is added, bare or in a complex, may bond to spectators, and not if one of its ligands is their like. Any other bond to one counts as another species, and so as another step. Whether such a layer would form, or last at a process's temperature, isn't tested here. Each reactant and product is at its lowest found, in a cell of its own with the whole layer.", "the_layer_alone_in_rev-vdW-DF2": {"copies_by_their_bonds": {"C to 3 Ru": 4, "C to 1 Ru": 2, "C to 2 Ru": 1}}, "search": "The learned potential PET-MAD began 18 scans and 40 guesses with the bonds half made, tried tops in 64 further arrangements of the spectators, and refined the lowest. DFT tried 2 of its lowest paths, and a lower one may exist. Moves between sites, of the spectators too, are taken to be faster than the step.", "known_errors": ["Against 15 barriers of small molecules on Ru, Rh, Ir and NiAl, derived from measurements (three are those of functionals that match molecular beams, one of them RPBE), the mean absolute error was 0.41 eV (46% of the mean size) in rev-vdW-DF2, 0.50 (55%) in r²SCAN+rVV10, 0.35 (39%) in optB88-vdW and 0.16 (18%) in RPBE. On average rev-vdW-DF2 put the 7 from the gas 0.56 eV (77%) too low, the 5 splittings on the surface 0.29 eV (31%) too low and the 3 recombinations 0.28 eV (22%) too high. In rev-vdW-DF2, 29 differences between them of over 0.2 eV (0.87 on average) were 58% off, and 86% had the right sign. So rev-vdW-DF2 missed our pass mark (0.2 eV and 25%, with differences under 50% off and 85% right in sign). RPBE met it. Trends between faces are barely tested. No measured case had a halogen, a precursor or a large ligand, or was on Mo or a silicide.", "That check is of clean faces. Among spectators only two values were checked, water's binding among O on Ru and CO's barrier to burning among O on Rh (with 0.44 of a layer, against the measured 0.5), and the mean absolute error was 0.18 eV (20% of the mean size) in rev-vdW-DF2, 0.33 (37%) in r²SCAN+rVV10, 0.18 (21%) in optB88-vdW and 0.27 (30%) in RPBE. These are too few for a pass.", "A lower arrangement may exist. A fragment that is no step's reactant has seldom had such a start.", "Of 161 random states and tops on covered faces, a search twice as long from another seed found one lower by over 0.1 eV for 29 (18%), by 1.12 eV at most, and only a higher one for 25. It found one for 1 of the 2 that had none.", "In 14 random cases with no spin in the narrower cells, VASP's r²SCAN+rVV10 gave the saddles' heights over their two ends within 0.008 eV of this program's on average (1.0% of their mean size), and 0.04 eV at worst."], "outcome": "The top is a saddle that was converged on DFT's forces, with a negative curvature along its mode. DFT relaxations from its two sides gave the structures before and after it. Those could stop at 0.05 eV/Å, so either may be a shelf and no true minimum.", "top_above_the_reactants_eV": {"covered": {"rev-vdW-DF2": 0.76, "r²SCAN+rVV10": 0.7, "optB88-vdW": 0.88, "RPBE": 1.21, "range": "0.51 eV, 57% of their mean size (0.18 eV without RPBE)"}, "clean": {"rev-vdW-DF2": 0.64, "r²SCAN+rVV10": 0.61, "optB88-vdW": 0.75, "RPBE": 0.97}}, "top_above_the_free_molecule_eV": {"covered": {"rev-vdW-DF2": 0.6, "r²SCAN+rVV10": 0.55, "optB88-vdW": 0.62, "RPBE": 1.36, "range": "0.81 eV, 104% of their mean size (0.07 eV without RPBE)", "signs": "agree"}, "clean": {"rev-vdW-DF2": 0.52, "r²SCAN+rVV10": 0.43, "optB88-vdW": 0.59, "RPBE": 1.08}}, "top_above_the_products_eV": {"covered": {"rev-vdW-DF2": 0.54, "r²SCAN+rVV10": 0.58, "optB88-vdW": 0.56, "RPBE": 0.49, "range": "0.09 eV, 17% of their mean size (0.04 eV without RPBE)"}, "clean": {"rev-vdW-DF2": 1.16, "r²SCAN+rVV10": 1.28, "optB88-vdW": 1.06, "RPBE": 0.96}}, "reaction_energy_eV": {"covered": {"rev-vdW-DF2": 0.22, "r²SCAN+rVV10": 0.12, "optB88-vdW": 0.32, "RPBE": 0.72, "range": "0.60 eV, 174% of their mean size (0.20 eV without RPBE)", "signs": "agree"}, "clean": {"rev-vdW-DF2": -0.52, "r²SCAN+rVV10": -0.67, "optB88-vdW": -0.31, "RPBE": 0.01}}, "rise_of_the_top_from_the_clean_face_eV": {"rev-vdW-DF2": 0.08, "r²SCAN+rVV10": 0.12, "optB88-vdW": 0.03, "RPBE": 0.29, "range": "0.26 eV, 200% of their mean size (0.09 eV without RPBE)", "signs": "too near zero to tell"}, "rates": {"about": "By transition-state theory, at kT/h over the highest in free energy of the top and the two sides, with no tunnelling, diffusion or count of equivalent paths. Where two fragments meet, a constant is per site, and is to be multiplied by both coverages. The adsorbate's atoms vibrate harmonically on a rigid slab, with imaginary modes and those under 50 cm⁻¹ raised to that, which understates the entropy of what is loosely bound. They leave out the layer's own vibrations and the entropy of its arrangements.", "°C": [200, 300, 400], "forward": {"rev-vdW-DF2_zero_point_change_to_the_top_eV": -0.12, "rev-vdW-DF2_prefactor_over_the_top_at_300_°C_per_s": "2.9e+10", "log10_rate_constant_per_s": {"rev-vdW-DF2": [3.7, 4.8, 5.7], "r²SCAN+rVV10": [4.3, 5.4, 6.1], "optB88-vdW": [2.4, 3.7, 4.7], "RPBE": [-1.1, 0.9, 2.3], "range": [5.4, 4.5, 3.8], "range_without_RPBE": [1.9, 1.7, 1.4]}}, "backward": {"rev-vdW-DF2_zero_point_change_to_the_top_eV": 0.02, "rev-vdW-DF2_prefactor_over_the_top_at_300_°C_per_s": "3.2e+13", "log10_rate_constant_per_s": {"rev-vdW-DF2": [7.5, 8.6, 9.4], "r²SCAN+rVV10": [7.1, 8.3, 9.1], "optB88-vdW": [7.3, 8.4, 9.2], "RPBE": [8.1, 9.1, 9.8], "range": [1.0, 0.8, 0.7], "range_without_RPBE": [0.4, 0.3, 0.3]}}, "from_the_gas": {"about": "Of an ideal gas that is trapped at every collision, and then either leaves or takes this step, on 15 sites a nm². It assumes a free way to where the path begins, which may be a ready hole in the layer, so the real chance may be orders of magnitude lower.", "collisions_per_site_and_s_at_10_Pa": [20000.0, 18000.0, 17000.0], "log10_chance_per_collision_if_the_way_in_is_free": {"rev-vdW-DF2": [-7.8, -6.8, -6.0], "r²SCAN+rVV10": [-7.3, -6.3, -5.6], "optB88-vdW": [-8.0, -6.9, -6.1], "RPBE": [-15.9, -13.5, -11.7], "range": [8.6, 7.2, 6.1], "range_without_RPBE": [0.7, 0.6, 0.5]}}}, "in_rev-vdW-DF2": {"apart": {"CH4*": "no bond to the slab", "CH3*": "C to 3 Ru", "H*": "H to 3 Ru"}, "along_the_path": {"before": {"eV_against_the_top_on_the_structures_mesh": -0.77, "parting_C1–H5_Å": 1.1, "bonded": "it lies clear of the slab"}, "top": {"eV_against_the_top_on_the_structures_mesh": 0.0, "parting_C1–H5_Å": 1.52, "bonded": "C to 1 Ru; H to 1 Ru"}, "after": {"eV_against_the_top_on_the_structures_mesh": -0.4, "parting_C1–H5_Å": 2.27, "bonded": "C to 1 Ru; H to 3 Ru"}}, "at_the_top": {"bonds_to_the_slab_Å": {"C1–Ru(s)": [2.31], "H5–Ru(s)": [1.7]}, "own_bonds_Å": {"C1–H2": 1.1, "C1–H3": 1.1, "C1–H4": 1.1}, "bader_charge_e": -0.2, "bader_charges_e": {"C1": -0.19, "H2": 0.0, "H3": 0.0, "H4": 0.03, "H5": -0.04}, "work_function_eV": {"the_layer_alone": 4.08, "with_it": 4.18}, "wavenumbers_cm-1": "968i 175 184 230 237 373 724 834 1155 1403 1407 1684 2940 3027 3039", "to_the_nearest_spectators_Å": ["H4–H(l) 2.22", "H4–H(l) 2.22", "H2–H(l) 2.32"], "structure_Å": "C1 0.00 0.00 2.32; H2 -0.90 -0.41 2.79; H3 0.89 -0.41 2.81; H4 0.00 1.09 2.44; H5 0.03 -1.05 1.21; Ru(s) 0.00 0.16 0.01; H(l) 1.83 2.30 2.09; H(l) -1.83 2.30 2.09; H(l) -1.85 -2.43 2.15"}}, "notes": ["In RPBE the reactant lies above the free molecule at this structure, so barriers and rates from that state mean little there."], "run_times": ["a search for a fragment's layers with the learned potential PET-MAD (120 atoms): 2,572 s on 16 vCPUs (AMD EPYC).", "anneals by molecular dynamics, and relaxations with a learned potential, and not DFT (92 atoms): 92 s on one shared H100.", "relaxations with a learned potential, and not DFT (92 atoms): 1 s on one shared H100.", "rev-vdW-DF2 relaxation of a slab in our DFT code, 4 runs (92 atoms): 46 to 108 s each on 16 vCPUs (AMD EPYC).", "rev-vdW-DF2 single point on a slab in our DFT code, with a search for lower electronic states, 3 runs (92 to 97 atoms): 49 to 398 s each on 16 vCPUs (AMD EPYC, Intel Xeon).", "a search for a fragment's poses with the learned potential PET-MAD (69 atoms): 65 s on 16 vCPUs (AMD EPYC).", "a search for a step's saddles with the learned potential PET-MAD, 2 runs (69 to 97 atoms): 286 to 1,186 s each on 16 vCPUs (AMD EPYC).", "a search for a fragment's poses among spectators with the learned potential PET-MAD (97 atoms): 452 s on 16 vCPUs (Intel Xeon).", "rev-vdW-DF2 search for a saddle and its ends in our DFT code, with the learned potential PET-MAD choosing the steps (97 atoms): 915 s on 16 vCPUs (Intel Xeon).", "r²SCAN+rVV10 single point on a slab in our DFT code, with a search for lower electronic states, 2 runs (92 to 97 atoms): 120 to 195 s each on 16 vCPUs (AMD EPYC, Intel Xeon).", "optB88-vdW single point on a slab in our DFT code, with a search for lower electronic states, 2 runs (92 to 97 atoms): 42 to 56 s each on 16 vCPUs (AMD EPYC).", "RPBE single point on a slab in our DFT code, with a search for lower electronic states, 2 runs (92 to 97 atoms): 34 to 52 s each on 16 vCPUs (AMD EPYC).", "rev-vdW-DF2 force constants of an adsorbate by finite differences in our DFT code (97 atoms): 418 s on 16 vCPUs (AMD EPYC)."]}